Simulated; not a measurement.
{"formula": "Ca2Pt6ZnB", "space_group": "R-3m", "property": "electric field gradients and quadrupole couplings", "method": {"name": "r²SCAN", "program": "dft", "known_error": "These runs use's own PAW data, which differ from the ground state's."}, "notes": ["The gradients are for atoms at rest. Vzz is the tensor's principal value of largest size. A coupling is the size of eQVzz/h, for the isotope's tabulated quadrupole moment Q (Stone, IAEA, INDC(NDS)-0833, 2021).", "Spin–orbit coupling is left out, which can move the gradients at and beside Pt. In our tests it moved some heavy elements' by next to nothing, and Bi's in Bi₂Se₃ by over half.", "We haven't compared a gradient at Pt with measurement, so the known error doesn't cover it."], "caution": "Some of these results are doubtful; see the notes after them.", "structure": {"cell": {"a": 5.551, "c": 19.884}, "sites": [["Ca", "6c", 0, 0, 0.2923], ["Pt", "18h", 0.1613, 0.8387, 0.102], ["Zn", "3a", 0, 0, 0], ["B", "3b", 0, 0, 0.5]], "relaxed_in": "r²SCAN", "starting_structure": "a calculated one from the Alexandria database"}, "values": {"sites": {"Ca": {"Vzz_1e21_V_per_m2": 1.13, "asymmetry": 0.0, "isotope": "43Ca", "quadrupole_coupling_size_MHz": 1.12, "highest_NQR_line_MHz": 0.24}, "Pt": {"Vzz_1e21_V_per_m2": -28.7, "asymmetry": 0.04, "Vzz_axis": "at 25° to its shortest bond (to B)"}, "Zn": {"Vzz_1e21_V_per_m2": -9.29, "asymmetry": 0.0, "isotope": "67Zn", "quadrupole_coupling_size_MHz": 27.4, "highest_NQR_line_MHz": 8.23}, "B": {"Vzz_1e21_V_per_m2": -0.47, "asymmetry": 0.0, "isotope": "11B", "quadrupole_coupling_size_MHz": 0.463, "highest_NQR_line_MHz": 0.231}}}, "ground_state": {"method": "r²SCAN", "program": "dft", "energy_above_hull_meV_per_atom": 87, "magnetic_order": "none"}, "notes_on_the_results": {"notes": ["Among the atoms of Pt, Vzz lies along 3 different directions.", "By Löwdin's projections in the DFT code, Pt's d orbitals hold 9.06 electrons, and dxy + dx²−y² − (dxz + dyz)/2 − dz² is +0.25, with z along the axis of Vzz. These counts move charge from anions to cations, so they compare only between sites with like neighbours, and to about 0.03 electron. A positive imbalance makes Vzz more positive, but uneven p orbitals, which aren't counted, often outweigh it.", "The gradient at Pt is what is left of large parts that cancel.", "At Ca, Zn and B, a coarser mesh of k-points may change the gradient by up to a quarter, or by 0.04 × 10²¹ V/m² where it is small."]}, "run_times": {"this_property": ["r²SCAN single point with electric field gradients (10 atoms, 2,560 k-points): 98 s on 4 vCPUs (Intel Xeon).", "r²SCAN single point with electric field gradients on a coarser k-mesh as a check (10 atoms, 1,372 k-points): 52 s on 4 vCPUs (Intel Xeon).", "r²SCAN single point (10 atoms, 675 k-points): 26 s on 4 vCPUs (Intel Xeon).", "Together these used 12 vCPU-minutes."]}}